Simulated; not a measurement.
{"formula": "NiV5(PO4)6", "space_group": "P1", "property": "magnetic ground state among collinear orders", "method": {"name": "r²SCAN+U (U = 2.4 eV on Ni and 1 eV on V)", "program": "dft", "known_error": "On oxides and halides with a U in our tests, it told rightly whether a magnet has a net moment or is an antiferromagnet in 158 of 184, missed measured ordered moments by 0.3 μB on average, and gave an order to 10 of 11 that really have none. Its competing phases and elements may have used any of our builds. Put on one zero, their energies agreed within 0.13 meV per atom in nine of ten, but about one magnetic run in fifty ended in another state."}, "notes": ["The moments are spins alone, and a site's is that within a sphere whose radius is about 0.4 of its atom's shortest bond.", "A label such as V1 counts that element's sites, in the structure's order.", "In our tests on oxides, the gap in r²SCAN with a U missed measured ones by 0.5 eV on average, and was about as often too wide as too narrow.", "With a U, an order of the d orbitals can distort a crystal far more than it really does."], "caution": "Some of these results are doubtful; see the notes after them.", "structure": {"cell": {"a": 8.322, "b": 8.341, "c": 8.409, "alpha": 61.24, "beta": 61.39, "gamma": 61.6}, "sites": [["Ni", "1a", 0, 0, 0], ["V", "1a", 0.1412, 0.1411, 0.1425], ["V", "1a", 0.2851, 0.2812, 0.2845], ["V", "1a", 0.4967, 0.4975, 0.4997], ["V", "1a", 0.6409, 0.6386, 0.6423], ["V", "1a", 0.7863, 0.7848, 0.7869], ["P", "1a", 0.0961, 0.3922, 0.6886], ["P", "1a", 0.1871, 0.8924, 0.601], ["P", "1a", 0.3926, 0.6872, 0.1004], ["P", "1a", 0.5974, 0.184, 0.8934], ["P", "1a", 0.6877, 0.0977, 0.3948], ["P", "1a", 0.8924, 0.5975, 0.187], ["O", "1a", 0.0274, 0.8204, 0.6443], ["O", "1a", 0.0495, 0.3933, 0.1975], ["O", "1a", 0.092, 0.2392, 0.8872], ["O", "1a", 0.1338, 0.3267, 0.533], ["O", "1a", 0.1607, 0.9547, 0.7523], ["O", "1a", 0.1956, 0.0508, 0.3992], ["O", "1a", 0.2395, 0.888, 0.0942], ["O", "1a", 0.2547, 0.4731, 0.635], ["O", "1a", 0.3232, 0.5311, 0.1375], ["O", "1a", 0.3891, 0.7324, 0.5713], ["O", "1a", 0.3931, 0.1919, 0.05], ["O", "1a", 0.471, 0.6335, 0.2577], ["O", "1a", 0.5335, 0.1357, 0.3236], ["O", "1a", 0.5518, 0.7052, 0.9004], ["O", "1a", 0.5692, 0.3864, 0.7339], ["O", "1a", 0.6329, 0.255, 0.4739], ["O", "1a", 0.6427, 0.0252, 0.8219], ["O", "1a", 0.7068, 0.8959, 0.5524], ["O", "1a", 0.7322, 0.5682, 0.3886], ["O", "1a", 0.748, 0.1572, 0.9588], ["O", "1a", 0.8224, 0.6413, 0.0281], ["O", "1a", 0.888, 0.0955, 0.2404], ["O", "1a", 0.8941, 0.5526, 0.7078], ["O", "1a", 0.9574, 0.7489, 0.1606]], "relaxed_in": "r²SCAN+U (U = 2.4 eV on Ni and 1 eV on V)", "starting_structure": "a calculated one from the Materials Project"}, "values": {"magnetic_order": "ferrimagnetic", "kind_of_order_is_decided_in_this_method": false, "net_moment_μB_per_formula_unit": 1.0, "magnetisation_T": 0.027, "site_moments_μB": {"Ni": -1.72, "V1": -1.58, "V2": 1.49, "V3": -0.77, "V4": 2.12, "V5": 1.07, "O3": -0.03, "O23": -0.03}, "list_of_orders": [{"order": "spins opposed in none of the Ni–V1 pairs at 2.87 Å, all of the V1–V2 pairs at 2.91 Å, all of the Ni–V5 pairs at 4.33 Å, none of the V2–V3 pairs at 4.33 Å and none of the V2–V4 pairs at 4.92 Å", "energy_meV_per_magnetic_atom": -3.0}, {"order": "the ground state's order (spins opposed in none of the Ni–V1 pairs at 2.87 Å, all of the V1–V2 pairs at 2.91 Å, all of the Ni–V5 pairs at 4.33 Å, all of the V2–V3 pairs at 4.33 Å and none of the V2–V4 pairs at 4.92 Å)", "energy_meV_per_magnetic_atom": -1.7}, {"order": "spins opposed in none of the Ni–V1 pairs at 2.87 Å, all of the V1–V2 pairs at 2.91 Å, all of the Ni–V5 pairs at 4.33 Å, none of the V2–V3 pairs at 4.33 Å and all of the V2–V4 pairs at 4.92 Å", "energy_meV_per_magnetic_atom": -1.5}, {"order": "spins opposed in all of the Ni–V1 pairs at 2.87 Å, all of the V1–V2 pairs at 2.91 Å, all of the Ni–V5 pairs at 4.33 Å, all of the V2–V3 pairs at 4.33 Å and all of the V2–V4 pairs at 4.92 Å", "energy_meV_per_magnetic_atom": -1.2}, {"order": "parallel spins", "energy_meV_per_magnetic_atom": 0}, {"order": "Ni opposed to V (spins opposed in all of the Ni–V1 pairs at 2.87 Å, none of the V1–V2 pairs at 2.91 Å, all of the Ni–V5 pairs at 4.33 Å, none of the V2–V3 pairs at 4.33 Å and none of the V2–V4 pairs at 4.92 Å)", "energy_meV_per_magnetic_atom": 1.5}]}, "ground_state": {"method": "r²SCAN+U", "program": "dft", "energy_above_hull_meV_per_atom": 62}, "notes_on_the_results": {"notes": ["By their coarse meshes of k-points, the list's energies can be several meV off.", "The crystal's structure is within 0.1 Å of space group R3.", "The crystal's relaxation began in space group R3 with 36 atoms in the primitive cell, and didn't keep that symmetry.", "The magnetic order is undecided, since the lowest states are too close to rank with confidence. One of them has opposed spins and no net moment, and the values are for another. Spins are opposed in all of the V1–V2 pairs at 2.88 Å and in all of the V3–V4 pairs at 2.89 Å.", "This is the lowest state found from 51 collinear starts. The list's distances and energies, per Ni or V atom, are from rougher runs with fewer k-points, on the structure relaxed from parallel spins. With the two compared states relaxed and with the full k-points, this state lies 4.9 meV per Ni or V atom below parallel spins. The order that is lowest in the list has no final run to set against this one, so the pattern of the opposed spins is in doubt. The list leaves out further states, from −1.3 up.", "The electrons with a U may settle in several states, and this is the lowest that a search found in this cell. The orbitals with a U have less symmetry than the starting structure, and the atoms were free to follow. A run that starts from free atoms' orbitals, with high parallel spins, ends instead in a metal. That lies 17 meV per atom above the lowest state that a search of the orbitals finds, with both on a starting guess that a learned potential had relaxed and DFT hadn't."]}}